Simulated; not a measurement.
{"formula": "Y6FePd2", "space_group": "P2_1/c", "property": "orbital make-up of the electronic states", "method": {"name": "r²SCAN, with Löwdin's projections of the states", "program": "our DFT code", "known_error": "In our tests on 61 crystals, our DFT code and VASP agreed within 0.05 eV on a centre and 1 point on a share nine times in ten, but another choice of orbitals often changes a share by 10 to 60% of itself, and typically moves a centre by 0.1 eV, or by 0.3 for an early metal's d and 0.7 for a metal's p."}, "notes": ["Our DFT code projects the states on free atoms' orbitals, made orthogonal by Löwdin's method, and our own script averages over energy, so counts and shares are approximate.", "The remaining notes are on the crystal's structure and ground state.", "r²SCAN puts the magnetic metals Cr, Fe and Co too low in energy beside many of their compounds, so one that has been made can seem unstable, most of all where that element is among its competing phases.", "r²SCAN can give a metal moments that are too large, or that the real one lacks, and can choose the wrong order."], "structure": {"cell": {"a": 6.561, "b": 7.32, "c": 11.643, "beta": 122.26}, "sites": [["Y", "4e", 0.1078, 0.1812, 0.4354], ["Y", "4e", 0.2724, 0.6736, 0.4333], ["Y", "4e", 0.3965, 0.0372, 0.2497], ["Fe", "2a", 0, 0, 0], ["Pd", "4e", 0.1834, 0.118, 0.7392]], "relaxed_in": "r²SCAN", "starting_structure": "a calculated one from the Alexandria database"}, "values": {"filled_shells": null, "shares_at_the_fermi_level_percent": null}, "ground_state": {"method": "r²SCAN", "program": "our DFT code", "energy_above_hull_meV_per_atom": 125, "magnetic_order": "antiferromagnetic"}, "notes_on_the_results": {"notes": ["A run for this analysis departs from the ground state's: a moment differs by 1.29 μB. So one of the two isn't converged, or they are in different states. For that reason its figures, which follow, don't count as the crystal's values. Filled states per atom, of the shells that this analysis covers, with their centre, and in brackets their mean energies around the 10% and the 90% mark: Y 4d, 2.0 electrons at −1.58 eV (−3.62 to −0.23); Fe 3d, 7.1 electrons at −1.25 eV (−1.74 to −0.77); Pd 4d, 9.3 electrons at −3.58 eV (−3.86 to −3.08). Energies are from the Fermi level, and states are counted down to −12 eV, or −17 for Y 4d. A shell may have gaps between its marks, and a little weight in a distant band can pull either one far out. The d shell of Y is wide enough to take in part of its neighbours' states, so its count can be too high.", "A run for this analysis departs from the ground state's: a moment differs by 1.29 μB. So one of the two isn't converged, or they are in different states. For that reason its figures, which follow, don't count as the crystal's values. States at the Fermi level, per eV and per atom of each element: Y 4d 0.843, Fe 3d 0.504 and Pd 4d 0.099. So the states there are 71% Y 4d, 7% Fe 3d, 3% Pd 4d and 19% in other orbitals. The d shell of Y is wide enough to take in part of its neighbours' states, so its share can be too high. All the states, of both spins, per eV and atom: 0.794 at the Fermi level. Below it they average 0.807 over 0.3 eV and 1.060 over 1.5 eV, and above it 0.951 and 1.170. Within 1.5 eV of the Fermi level, and averaged over about 0.1 eV, that density is highest (1.93) at −1.15 eV, and stays above half of that from −1.68 to −0.93 eV, which reaches beyond those 1.5 eV. It is lowest (0.52) at −0.60 eV."]}, "run_times": {"this_property": ["Our DFT code, r²SCAN single point with density of states, 3 runs (36 atoms, 350-point k-mesh for the density of states, spin-polarised): from 42 min (72 k-points) to 2.0 h (192 k-points) on 32 vCPUs (Intel Xeon), summing to 4.7 h.", "Our DFT code, r²SCAN single point with density of states (36 atoms, 72 k-points, 350-point k-mesh for the density of states, spin-polarised): 55 min on 16 vCPUs (Intel Xeon).", "Together these used 165 vCPU-hours."]}}